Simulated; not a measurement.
{"series": "Ions by the loss of H from SnHFₙ, in the gas", "what_changes": "the number of F ligands, n", "about": "These values are gathered from the members' own records, and the series may have further members that aren't given here. A pair of members is compared in the methods that have both. The methods disagree on it if two put it in opposite orders, each by more than any stated margin, and it's otherwise too close to tell if one is within that margin. Signs are counted likewise. A percentage is null where the mean size is within the margin. Agreement between methods doesn't show that they're right.", "quantities": [{"quantity": "the threshold at 0 K of dissociative attachment, with the electron on what is lost, in eV", "methods_and_checks": ["A threshold is the least energy that an electron has to bring for the parts at rest, with no barrier or resonance calculated, and a negative one means that the step gives out energy. Single points in PySCF, in a triple-zeta basis with diffuse functions (quadruple zeta for CCSD(T)), on ωB97X-D3(BJ) structures, with a shared spin–orbit shift and, unless the value is vertical, zero-point energy. A member may never have been made. Each ion has the lowest form that any start reached. Other isomers weren't searched for, and may lie lower. Thresholds of attachment aren't checked against measurements."], "members": [{"member": "e⁻ + SnH → Sn + H⁻", "note": "One determinant may give only part of the spin–orbit lowering of the free Sn, so thresholds that produce it may be too high.", "ωB97M-V": 1.79, "PBE0-D3(BJ)": 1.88, "r²SCAN-D4": 1.85, "B2GP-PLYP-D3(BJ)": 1.94, "CCSD(T)": 1.79}, {"member": "e⁻ + SnHF → SnF + H⁻", "ωB97M-V": 1.78, "PBE0-D3(BJ)": 1.87, "r²SCAN-D4": 1.82, "B2GP-PLYP-D3(BJ)": 1.95, "CCSD(T)": 1.84}, {"member": "e⁻ + SnHF2 → SnF2 + H⁻", "ωB97M-V": 0.05, "PBE0-D3(BJ)": 0.24, "r²SCAN-D4": 0.26, "B2GP-PLYP-D3(BJ)": 0.17, "CCSD(T)": 0.05}], "agreement": {"margin": 0.05, "all methods": {"on_each_member's_sign": {"agree": 2, "disagree": 0, "too_close_to_tell": 1}, "on_each_pair's_order": {"agree": 2, "disagree": 0, "too_close_to_tell": 1}}, "PBE0-D3(BJ) against ωB97M-V": {"on_each_member's_sign": {"agree": 2, "disagree": 0, "too_close_to_tell": 1}, "on_each_pair's_order": {"agree": 2, "disagree": 0, "too_close_to_tell": 1}, "mean_difference": 0.123, "mean_absolute_difference_as_percent_of_the_mean_size": 10.2, "mean_absolute_difference_in_changes_between_members_as_percent_of_their_mean_size": 5.7}, "r²SCAN-D4 against ωB97M-V": {"on_each_member's_sign": {"agree": 2, "disagree": 0, "too_close_to_tell": 1}, "on_each_pair's_order": {"agree": 2, "disagree": 0, "too_close_to_tell": 1}, "mean_difference": 0.103, "mean_absolute_difference_as_percent_of_the_mean_size": 8.6, "mean_absolute_difference_in_changes_between_members_as_percent_of_their_mean_size": 9.8}, "B2GP-PLYP-D3(BJ) against ωB97M-V": {"on_each_member's_sign": {"agree": 2, "disagree": 0, "too_close_to_tell": 1}, "on_each_pair's_order": {"agree": 2, "disagree": 0, "too_close_to_tell": 1}, "mean_difference": 0.147, "mean_absolute_difference_as_percent_of_the_mean_size": 12.2, "mean_absolute_difference_in_changes_between_members_as_percent_of_their_mean_size": 2.9}, "CCSD(T) against ωB97M-V": {"on_each_member's_sign": {"agree": 2, "disagree": 0, "too_close_to_tell": 1}, "on_each_pair's_order": {"agree": 2, "disagree": 0, "too_close_to_tell": 1}, "mean_difference": 0.02, "mean_absolute_difference_as_percent_of_the_mean_size": 1.7, "mean_absolute_difference_in_changes_between_members_as_percent_of_their_mean_size": 3.4}}}, {"quantity": "the threshold at 0 K of dissociative ionisation, in eV", "methods_and_checks": ["A threshold is the least energy that an electron has to bring for the parts at rest, with no barrier or resonance calculated, and a negative one means that the step gives out energy. Single points in PySCF, in a triple-zeta basis with diffuse functions (quadruple zeta for CCSD(T)), on ωB97X-D3(BJ) structures, with a shared spin–orbit shift and, unless the value is vertical, zero-point energy. A member may never have been made. Each ion has the lowest form that any start reached. Other isomers weren't searched for, and may lie lower. The check that follows covers only the members that are marked as within it. On 16 measured thresholds of dissociative ionisation (of halomethanes, three hydrides and three carbonyls), ωB97M-V is off by a mean of 0.25 eV (2.1%), which passes the limit of 3% that was set beforehand, as do its trends."], "members": [{"member": "e⁻ + SnH → Sn⁺ + H + 2 e⁻", "ωB97M-V": 9.59, "PBE0-D3(BJ)": 9.62, "r²SCAN-D4": 9.78, "B2GP-PLYP-D3(BJ)": 9.51, "CCSD(T)": 9.65}, {"member": "e⁻ + SnHF → SnF⁺ + H + 2 e⁻", "ωB97M-V": 9.77, "PBE0-D3(BJ)": 9.74, "r²SCAN-D4": 9.83, "B2GP-PLYP-D3(BJ)": 9.67, "CCSD(T)": 9.8}, {"member": "e⁻ + SnHF2 → SnF2⁺ + H + 2 e⁻", "ωB97M-V": 11.86, "PBE0-D3(BJ)": 11.77, "r²SCAN-D4": 11.82, "B2GP-PLYP-D3(BJ)": 11.81, "CCSD(T)": 11.93}], "agreement": {"margin": 0.05, "all methods": {"on_each_member's_sign": {"agree": 3, "disagree": 0}, "on_each_pair's_order": {"agree": 2, "disagree": 0, "too_close_to_tell": 1}}, "PBE0-D3(BJ) against ωB97M-V": {"on_each_member's_sign": {"agree": 3, "disagree": 0}, "on_each_pair's_order": {"agree": 3, "disagree": 0}, "mean_difference": -0.03, "mean_absolute_difference_as_percent_of_the_mean_size": 0.5, "mean_absolute_difference_in_changes_between_members_as_percent_of_their_mean_size": 5.3}, "r²SCAN-D4 against ωB97M-V": {"on_each_member's_sign": {"agree": 3, "disagree": 0}, "on_each_pair's_order": {"agree": 2, "disagree": 0, "too_close_to_tell": 1}, "mean_difference": 0.07, "mean_absolute_difference_as_percent_of_the_mean_size": 0.9, "mean_absolute_difference_in_changes_between_members_as_percent_of_their_mean_size": 10.1}, "B2GP-PLYP-D3(BJ) against ωB97M-V": {"on_each_member's_sign": {"agree": 3, "disagree": 0}, "on_each_pair's_order": {"agree": 3, "disagree": 0}, "mean_difference": -0.0767, "mean_absolute_difference_as_percent_of_the_mean_size": 0.7, "mean_absolute_difference_in_changes_between_members_as_percent_of_their_mean_size": 2.2}, "CCSD(T) against ωB97M-V": {"on_each_member's_sign": {"agree": 3, "disagree": 0}, "on_each_pair's_order": {"agree": 3, "disagree": 0}, "mean_difference": 0.0533, "mean_absolute_difference_as_percent_of_the_mean_size": 0.5, "mean_absolute_difference_in_changes_between_members_as_percent_of_their_mean_size": 1.8}}}, {"quantity": "the threshold at 0 K of dissociative attachment, with the electron on what remains, in eV", "methods_and_checks": ["A threshold is the least energy that an electron has to bring for the parts at rest, with no barrier or resonance calculated, and a negative one means that the step gives out energy. Single points in PySCF, in a triple-zeta basis with diffuse functions (quadruple zeta for CCSD(T)), on ωB97X-D3(BJ) structures, with a shared spin–orbit shift and, unless the value is vertical, zero-point energy. A member may never have been made. Each ion has the lowest form that any start reached. Other isomers weren't searched for, and may lie lower. Thresholds of attachment aren't checked against measurements."], "members": [{"member": "e⁻ + SnH → Sn⁻ + H", "ωB97M-V": 1.44, "PBE0-D3(BJ)": 1.22, "r²SCAN-D4": 1.17, "B2GP-PLYP-D3(BJ)": 1.33, "CCSD(T)": 1.28}, {"member": "e⁻ + SnHF → SnF⁻ + H", "ωB97M-V": 1.49, "PBE0-D3(BJ)": 1.3, "r²SCAN-D4": 1.27, "B2GP-PLYP-D3(BJ)": 1.41, "CCSD(T)": 1.44}, {"member": "e⁻ + SnHF2 → SnF2⁻ + H", "ωB97M-V": -0.26, "PBE0-D3(BJ)": -0.3, "r²SCAN-D4": -0.22, "B2GP-PLYP-D3(BJ)": -0.36, "CCSD(T)": -0.28}], "agreement": {"margin": 0.05, "all methods": {"on_each_member's_sign": {"agree": 3, "disagree": 0}, "on_each_pair's_order": {"agree": 2, "disagree": 0, "too_close_to_tell": 1}}, "PBE0-D3(BJ) against ωB97M-V": {"on_each_member's_sign": {"agree": 3, "disagree": 0}, "on_each_pair's_order": {"agree": 2, "disagree": 0, "too_close_to_tell": 1}, "mean_difference": -0.15, "mean_absolute_difference_as_percent_of_the_mean_size": 14.1, "mean_absolute_difference_in_changes_between_members_as_percent_of_their_mean_size": 10.3}, "r²SCAN-D4 against ωB97M-V": {"on_each_member's_sign": {"agree": 3, "disagree": 0}, "on_each_pair's_order": {"agree": 2, "disagree": 0, "too_close_to_tell": 1}, "mean_difference": -0.15, "mean_absolute_difference_as_percent_of_the_mean_size": 16.6, "mean_absolute_difference_in_changes_between_members_as_percent_of_their_mean_size": 17.7}, "B2GP-PLYP-D3(BJ) against ωB97M-V": {"on_each_member's_sign": {"agree": 3, "disagree": 0}, "on_each_pair's_order": {"agree": 2, "disagree": 0, "too_close_to_tell": 1}, "mean_difference": -0.0967, "mean_absolute_difference_as_percent_of_the_mean_size": 9.1, "mean_absolute_difference_in_changes_between_members_as_percent_of_their_mean_size": 1.7}, "CCSD(T) against ωB97M-V": {"on_each_member's_sign": {"agree": 3, "disagree": 0}, "on_each_pair's_order": {"agree": 2, "disagree": 0, "too_close_to_tell": 1}, "mean_difference": -0.0767, "mean_absolute_difference_as_percent_of_the_mean_size": 7.2, "mean_absolute_difference_in_changes_between_members_as_percent_of_their_mean_size": 8.0}}}]}